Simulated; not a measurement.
{"formula": "PbCdOCl2", "space_group": "P2_1/c", "property": "electric field gradients and quadrupole couplings", "method": {"name": "r²SCAN", "program": "dft", "known_error": "In our tests on 74 crystals, 83 quadrupole couplings of various elements lay typically 10% from the measured ones, and within 25% four times in five, though small ones can be far off."}, "notes": ["The gradients are for atoms at rest. Vzz is the tensor's principal value of largest size. A coupling is the size of eQVzz/h, for the isotope's tabulated quadrupole moment Q (Stone, IAEA, INDC(NDS)-0833, 2021). A site's number counts its element's sites in the structure's order.", "Spin–orbit coupling is left out, which can move the gradients at and beside Pb. In our tests it moved some heavy elements' by next to nothing, and Bi's in Bi₂Se₃ by over half.", "We haven't compared a gradient at Pb with measurement, so the known error doesn't cover it.", "The remaining notes are on the crystal's structure and ground state.", "The gap in r²SCAN is typically 20 to 30% too narrow, by our tests.", "With spin–orbit coupling a gap in r²SCAN is usually too narrow, so it needn't be nearer the real one than the gap without."], "caution": "Some of these results are doubtful; see the notes after them.", "structure": {"cell": {"a": 6.37, "b": 12.135, "c": 5.972, "beta": 95.63}, "sites": [["Pb", "4e", 0.1719, 0.1444, 0.3228], ["Cd", "4e", 0.4676, 0.6514, 0.6263], ["O", "4e", 0.3518, 0.2456, 0.5933], ["Cl", "4e", 0.0892, 0.6565, 0.7091], ["Cl", "4e", 0.3792, 0.5389, 0.2353]], "relaxed_in": "r²SCAN", "starting_structure": "a calculated one from the Open Quantum Materials Database"}, "values": {"sites": {"Pb": {"Vzz_1e21_V_per_m2": 45.3, "asymmetry": 0.99}, "Cd": {"Vzz_1e21_V_per_m2": 8.25, "asymmetry": 0.58}, "O": {"Vzz_1e21_V_per_m2": 1.0, "asymmetry": 0.59, "isotope": "17O", "quadrupole_coupling_size_MHz": 0.62, "highest_NQR_line_MHz": 0.176}, "Cl1": {"Vzz_1e21_V_per_m2": 8.64, "asymmetry": 0.43, "Vzz_axis": "at 13° to its shortest bond (to Cd)", "isotope": "35Cl", "quadrupole_coupling_size_MHz": 17.1, "highest_NQR_line_MHz": 8.8}, "Cl2": {"Vzz_1e21_V_per_m2": 4.23, "asymmetry": 0.85, "Vzz_axis": "at 22° to its shortest bond (to Cd)", "isotope": "35Cl", "quadrupole_coupling_size_MHz": 8.36, "highest_NQR_line_MHz": 4.66}}}, "ground_state": {"method": "r²SCAN", "program": "dft", "energy_above_hull_meV_per_atom": 1, "magnetic_order": "none"}, "notes_on_the_results": {"notes": ["By Löwdin's projections, Cl1's p orbital along the axis of Vzz holds 1.79 electrons, and the two across it 1.90 each on average; Cl2's p orbital along the axis of Vzz holds 1.86 electrons, and the two across it 1.89 each on average. These counts move charge from anions to cations, so they compare only between sites with like neighbours, and to about 0.03 electron. In our tests an imbalance of under 0.2 electron followed the gradient poorly.", "Where the asymmetry is near 1, Vzz's sign and axis say little."]}, "run_times": {"this_property": ["r²SCAN single point with electric field gradients (20 atoms, 84 k-points): 14 s on 16 vCPUs (AMD EPYC).", "r²SCAN single point (20 atoms, 84 k-points): 17 s on 16 vCPUs (AMD EPYC).", "Together these used 8.3 vCPU-minutes."]}}